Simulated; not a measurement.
{"formula": "Fe5Co6Si", "space_group": "Immm", "property": "electric field gradients and quadrupole couplings", "method": {"name": "r²SCAN", "program": "dft", "known_error": "In our tests on 74 crystals, none a known magnet or with a U, 83 quadrupole couplings lay typically 10% from the measured ones, but small ones can be far off, and in four salts with nearly degenerate d orbitals Fe's Mössbauer splittings were mostly 1.6 to 3 times too large."}, "notes": ["The gradients are for atoms at rest. Vzz is the tensor's principal value of largest size. A coupling is the size of eQVzz/h, for the isotope's tabulated quadrupole moment Q (Stone, IAEA, INDC(NDS)-0833, 2021). A site's number counts its element's sites in the structure's order.", "The gradients are those of the magnetic state, whose order, uneven filling of the orbitals or slight distortion can give a site a gradient or an asymmetry that the structure's symmetry forbids. Where it makes a site's atoms differ, the largest is given. An NQR line leaves out the hyperfine field of that order, which would split it.", "The remaining notes are on the crystal's structure and ground state.", "r²SCAN puts the magnetic metals Cr, Fe and Co too low in energy beside many of their compounds, so one that has been made can seem unstable, most of all where that element is among its competing phases.", "r²SCAN can give a metal moments that are too large, or that the real one lacks, and can choose the wrong order."], "caution": "Some of these results are doubtful; see the notes after them.", "values": {"sites": {"Fe1": {"Vzz_1e21_V_per_m2": 2.94, "asymmetry": 0.08}, "Fe2": {"Vzz_1e21_V_per_m2": -1.28, "asymmetry": 0.08}, "Fe3": {"Vzz_1e21_V_per_m2": null}, "Co1": {"Vzz_1e21_V_per_m2": 0.34, "asymmetry": 1.0, "isotope": "59Co", "quadrupole_coupling_size_MHz": 3.43, "highest_NQR_line_MHz": 0.656}, "Co2": {"Vzz_1e21_V_per_m2": 0.32, "asymmetry": 0.18, "Vzz_axis": "along its bonds to Fe and Si", "isotope": "59Co", "quadrupole_coupling_size_MHz": 3.21, "highest_NQR_line_MHz": 0.685}, "Si": {"Vzz_1e21_V_per_m2": -0.19, "asymmetry": 0.62}}}, "structure": {"cell": {"a": 3.999, "b": 5.653, "c": 12.004}, "sites": [["Fe", "2a", 0, 0, 0], ["Fe", "4i", 0, 0, 0.3333], ["Fe", "4j", 0.5, 0, 0.1668], ["Co", "4h", 0, 0.2485, 0.5], ["Co", "8l", 0, 0.2503, 0.1664], ["Si", "2d", 0.5, 0, 0.5]], "relaxed_in": "r²SCAN", "starting_structure": "a calculated one from the Alexandria database"}, "ground_state": {"method": "r²SCAN", "program": "dft", "energy_above_hull_meV_per_atom": 13, "magnetic_order": "ferromagnetic"}, "notes_on_the_results": {"notes": ["In 10²¹ V/m², Vzz comes out as +0.06 (asymmetry 0.57) at Fe3. That isn't given as a value, since it changes much with the k-points.", "At Co1, a coarser mesh of k-points changes the gradient by 14%.", "At Co2, a coarser mesh of k-points changes the gradient by 23%.", "By Löwdin's projections, Co1's d orbitals hold 7.85 electrons, and dxy + dx²−y² − (dxz + dyz)/2 − dz² is −0.01, with z along the axis of Vzz; Co2's d orbitals hold 7.81 electrons, and dxy + dx²−y² − (dxz + dyz)/2 − dz² is −0.01, with z along the axis of Vzz. These counts move charge from anions to cations, so they compare only between sites with like neighbours, and to about 0.03 electron. A positive imbalance makes Vzz more positive, but uneven p orbitals, which aren't counted, often outweigh it.", "At Fe1, Fe2 and Si, a coarser mesh of k-points may change the gradient by up to a quarter, or by 0.04 × 10²¹ V/m² where it is small.", "Where the asymmetry is near 1, Vzz's sign and axis say little."]}, "run_times": {"this_property": ["r²SCAN single point with electric field gradients, 2 runs (12 atoms, spin-polarised): 52 s (648 k-points) and 63 s (1,536 k-points) on 16 vCPUs (AMD EPYC).", "r²SCAN single point (12 atoms, 648 k-points, spin-polarised): 43 s on 16 vCPUs (AMD EPYC).", "Together these used 42 vCPU-minutes."]}}